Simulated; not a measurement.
{"formula": "ZnGa2O4", "space_group": "Fd-3m", "property": "relaxed structure and ground state", "method": {"name": "revPBE+D3", "program": "dft", "in_general": "The crystal is relaxed with density functional theory in a plane-wave PAW code, using revPBE+D3, with spin. That is revPBE, a GGA functional, with the D3(BJ) correction for dispersion forces. DFT starts from a learned potential's guess (PET-MAD or PET-OMat) where that lies near the starting structure, and from the starting structure too where the guess goes far. A few collinear magnetic orders are tried wherever a moment survives, and the relaxation keeps the starting symmetry unless such an order lowers it. All this is at 0 K, for perfectly ordered crystals, without zero-point energy, spin–orbit coupling or a Hubbard U."}, "values": {"volume_Å3_per_atom": 10.58, "density_g_per_cm3": 6.03, "formation_energy_eV_per_atom": -1.741, "band_gap_eV": 2.52, "least_direct_gap_eV": 2.7, "magnetic_order": "none"}, "structure": {"origin_choice": 2, "cell": {"a": 8.399}, "sites": [["Zn", "8a", 0.125, 0.125, 0.125], ["Ga", "16d", 0.5, 0.5, 0.5], ["O", "32e", 0.2613, 0.2613, 0.2613]], "relaxed_in": "revPBE+D3", "starting_structure": "a calculated one from the Materials Project", "before_relaxation": {"space_group": "Fd-3m", "origin_choice": 2, "cell": {"a": 8.342}, "sites": [["Zn", "8a", 0.125, 0.125, 0.125], ["Ga", "16d", 0.5, 0.5, 0.5], ["O", "32e", 0.2615, 0.2615, 0.2615]]}}, "notes_on_the_results": {"notes": ["Relaxed ZnGa₂O₄: space group Fd-3m, 14 atoms in the primitive cell, 10.58 Å³ per atom, 6.03 g/cm³", "Neighbours: Zn has 4 O at 1.98 Å [ZnO₄ tetrahedron]. Ga has 6 O at 2.01 Å [GaO₆ octahedron, angles 84 to 96°]. O has 1 Zn at 1.98 Å and 3 Ga at 2.01 Å. The shortest Ga–Ga distance is 2.97 Å, Zn–Ga 3.48 Å and Zn–Zn 3.64 Å.", "Formation energy: −1.741 eV per atom, from hcp Zn (space group P6_3/mmc), α-Ga (space group Cmce) and O₂ molecules.", "Magnetism: no moments survive from a start with parallel spins.", "Band gap (revPBE+D3): 2.52 eV, indirect, from a point near k = (0.56, 0.56, 0) to Γ. The least direct gap is 2.70 eV, at Γ. Here k is in the reciprocal axes of the conventional cell."]}, "run_times": {"this_calculation": ["revPBE+D3 single point, 2 runs (14 atoms): 3 s (7×7×7 k-mesh) and 5 s (4×4×4 k-mesh, spin-polarised) on 4 vCPUs (Intel Xeon).", "revPBE+D3 relaxation (14 atoms, 4×4×4 k-mesh, 5 steps): 6 s on 4 vCPUs (AMD EPYC).", "revPBE+D3 single point with band energies, 2 runs (14 atoms, 4×4×4 k-mesh): 2 s (bands at 9 k-points) and 5 s (bands at 33 k-points) on 4 vCPUs.", "s-dftd3, D3 dispersion energies at several volumes (14 atoms): 1 s on 4 vCPUs (AMD EPYC).", "Together these used 88 vCPU-seconds."]}}